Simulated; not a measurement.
{"formula": "AlVO4", "space_group": "Pnc2", "property": "effective masses", "method": {"name": "r²SCAN without spin–orbit coupling or phonons, as the bare bands' conductivity masses, averaged over each edge's carriers at 300 K", "program": "The DFT code and BoltzTraP2 26.3.1"}, "notes": ["A carrier's mass is the harmonic mean over directions.", "The distance to the next band is the least at one k-point, among the states within 0.1 eV of the edge.", "Coordinates of k are in the reciprocal axes of the conventional cell.", "The remaining notes are on the crystal's structure and ground state.", "In our tests on thirteen oxides of pentavalent V, the gap in r²SCAN was from 13% narrower than the measured one to 30% wider, and more often wider."], "caution": "Some of these results are doubtful; see the notes after them.", "values": {"electron_mass_mₑ": 10, "electron_masses_by_direction_mₑ": {"along a": 9.2, "along b": 10, "along c": 12}, "electron_density_of_states_mass_mₑ": 20, "effective_density_of_conduction_states_at_300_K_per_cm3": 2.3e+21, "conduction_bottom_at": "near k = (0.2, 0.5, 0.5)", "distance_to_the_next_conduction_band_eV": 0.0, "hole_mass_mₑ": 3.8, "hole_masses_by_direction_mₑ": {"along c": 2.4, "along a": 4.0, "along b": 8.3}, "hole_density_of_states_mass_mₑ": 4.6, "effective_density_of_valence_states_at_300_K_per_cm3": 2.5e+20, "valence_top_at": "Γ", "distance_to_the_next_valence_band_eV": 0.04}, "structure": {"cell": {"a": 4.669, "b": 4.343, "c": 5.448}, "sites": [["Al", "2a", 0, 0, 0], ["V", "2b", 0.5, 0, 0.3435], ["O", "4c", 0.178, 0.2236, 0.2689], ["O", "4c", 0.3316, 0.7368, 0.5299]], "relaxed_in": "r²SCAN", "starting_structure": "a guess, made by putting other elements into a known structure and scaling its cell"}, "ground_state": {"method": "r²SCAN", "program": "dft", "energy_above_hull_meV_per_atom": 60, "magnetic_order": "none"}, "notes_on_the_results": {"notes": ["The remaining notes are on the crystal's structure and ground state.", "The crystal lies 60 meV per atom above another structure of this formula, one from the Materials Project in space group P-1."], "on_the_method": {"known_error": "We have no test on bands as narrow as its electrons' and holes', whose masses depend strongly on the functional, and whose real carriers often hop as small polarons."}}, "run_times": {"this_property": ["r²SCAN single point with band energies, 3 runs (12 atoms, 96 k-points): from 8 s (bands at 1 k-point) to 14 s (bands at 153 k-points) on 4 vCPUs (AMD EPYC), summing to 36 s.", "r²SCAN single point with band energies, 3 runs (12 atoms, 96 k-points): from 8 s (bands at 291 k-points) to 12 s (bands at 320 k-points) on 16 vCPUs (AMD EPYC), summing to 31 s.", "BoltzTraP2, band interpolation and Boltzmann transport (12 atoms, 7 bands, 500 irreducible k-points): 11 s on 4 vCPUs (AMD EPYC).", "Together these used 11 vCPU-minutes."]}}